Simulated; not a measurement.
{"formula": "C34H22N4O8", "space_group": "P-1", "property": "band gap", "method": {"name": "HSE06, without phonons or spin–orbit coupling, but for the values that name the coupling", "program": "dft", "known_error": ""}, "notes": ["Coordinates of k are in the reciprocal axes of the conventional cell."], "structure": {"cell": {"a": 6.915, "b": 7.055, "c": 13.742, "alpha": 92.94, "beta": 103.09, "gamma": 106.07}, "sites": [["C", "2i", 0.0303, 0.1687, 0.2533], ["C", "2i", 0.0275, 0.306, 0.8994], ["C", "2i", 0.0767, 0.7865, 0.9465], ["C", "2i", 0.1349, 0.2387, 0.1009], ["C", "2i", 0.1324, 0.759, 0.0512], ["C", "2i", 0.1857, 0.2134, 0.2035], ["C", "2i", 0.1738, 0.8504, 0.8004], ["C", "2i", 0.2048, 0.4306, 0.6252], ["C", "2i", 0.2171, 0.6823, 0.2485], ["C", "2i", 0.2381, 0.3296, 0.948], ["C", "2i", 0.2887, 0.2924, 0.0453], ["C", "2i", 0.2829, 0.0966, 0.5186], ["C", "2i", 0.3387, 0.7946, 0.1062], ["C", "2i", 0.3605, 0.4627, 0.5621], ["C", "2i", 0.3819, 0.7567, 0.2051], ["C", "2i", 0.3929, 0.3052, 0.5082], ["C", "2i", 0.4692, 0.6562, 0.5535], ["H", "2i", 0.0601, 0.1485, 0.3321], ["H", "2i", 0.1049, 0.405, 0.7658], ["H", "2i", 0.1508, 0.8395, 0.4402], ["H", "2i", 0.2365, 0.644, 0.3247], ["H", "2i", 0.2968, 0.8816, 0.7612], ["H", "2i", 0.3472, 0.2353, 0.2419], ["H", "2i", 0.3538, 0.3752, 0.9055], ["H", "2i", 0.4483, 0.3032, 0.0827], ["H", "2i", 0.4418, 0.7794, 0.593], ["H", "2i", 0.4617, 0.8549, 0.0696], ["H", "2i", 0.4611, 0.2197, 0.7502], ["O", "2i", 0.0162, 0.3648, 0.582], ["O", "2i", 0.2259, 0.0479, 0.5938], ["O", "2i", 0.2789, 0.4831, 0.7191], ["O", "2i", 0.2539, 0.9716, 0.4379], ["N", "2i", 0.0223, 0.6554, 0.1975], ["N", "2i", 0.2282, 0.8303, 0.8971]], "relaxed_in": "r²SCAN+rVV10", "starting_structure": "a measured one from the Crystallography Open Database"}, "values": {"band_gap_eV": 3.45, "gap_type": "direct", "valence_top_at": "zone-boundary point k = (0.5, 0, 0)", "conduction_bottom_at": "zone-boundary point k = (0.5, 0, 0)", "least_direct_gap_eV": 3.45, "band_gap_with_spin_orbit_eV": 3.45}, "ground_state": {"method": "r²SCAN+rVV10", "program": "dft", "energy_above_hull_meV_per_atom": 205, "band_gap_eV": 2.39, "magnetic_order": "none"}, "notes_on_the_results": {"notes": ["Spin–orbit coupling doesn't change the gap in r²SCAN on this structure, and so is taken not to change HSE06's.", "The remaining notes are on the crystal's structure and ground state.", "Its volume ends 7% smaller than in the measured structure from which it began. The calculation leaves out thermal and zero-point expansion."]}, "run_times": {"this_property": ["HSE06 single point with band energies (68 atoms, 18 k-points, bands at 6 k-points): 45 s on 32 vCPUs (Intel Xeon).", "r²SCAN single point, 2 runs (68 atoms): 8 s (18 k-points) and 16 s (72 k-points) on 16 vCPUs (AMD EPYC).", "r²SCAN single point with band energies, 2 runs (68 atoms, 18 k-points): 11 s (bands at 32 k-points) and 43 s (bands at 72 k-points) on 16 vCPUs.", "r²SCAN+SOC single point with band energies (68 atoms, 18 k-points, with a search for the band edges over many further k-points): 36 s on 16 vCPUs (AMD EPYC).", "Together these used 54 vCPU-minutes.", "Of these, the runs added for a study of the band edges with spin–orbit coupling (methods run: r²SCAN, r²SCAN+SOC) used 30 vCPU-minutes.", "A calculation may also rest on runs that weren't added for it."]}}